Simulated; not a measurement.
{"formula": "K3Pb2NbS6", "space_group": "C2/m", "property": "refractive index and optical absorption", "method": {"name": "r²SCAN+rVV10 by independent particles, moved to HSE06's gap, without excitons, local fields, phonons or spin–orbit coupling", "program": "dft", "known_error": "In our tests on 54 crystals with direct gaps over 1.2 eV, it missed the refractive index measured below the gap by 3% on average, while Abbe numbers were about a quarter too high, and absorption near the edge was often only half the measured."}, "notes": ["If p, d or f levels of Pb form a band edge, spin–orbit coupling mixes them, which can shrink the spread between polarisations.", "The onsets share the error of HSE06's gap. In our tests on 150 semiconductors to which it gave 1 to 4 eV, HSE06 missed the measured gap by 0.3 eV on average, and was up to about 1 eV too narrow in ionic ones.", "Coordinates of k are in the reciprocal axes of the conventional cell."], "caution": "Some of these results are doubtful; see the notes after them.", "values": {"refractive_index_at_long_wavelengths": 3.09, "electronic_permittivity": 9.77, "refractive_index_at_589_nm": 1.95, "refractive_index_at_589_nm_by_polarisation": {"along a": 1.57, "along b": 1.59, "perpendicular to the ab plane": 2.7}, "birefringence_at_long_wavelengths": 0.982, "birefringence_at_589_nm": 1.136, "abbe_number": null, "onset_of_direct_absorption_at_1_per_μm_eV": 1.36, "onset_above_band_gap_eV": 0.02, "onset_of_direct_absorption_at_10_per_μm_eV": 1.45, "direct_absorption_at_589_nm_per_μm": 34, "efficiency_of_an_ideal_solar_cell_0.5_μm_thick_by_direct_absorption_percent": 32.9}, "structure": {"cell": {"a": 7.097, "b": 12.246, "c": 7.441, "beta": 108.64}, "sites": [["K", "2a", 0, 0, 0], ["K", "4g", 0, 0.3235, 0], ["Pb", "4h", 0, 0.1651, 0.5], ["Nb", "2d", 0, 0.5, 0.5], ["S", "4i", 0.2805, 0, 0.7046], ["S", "8j", 0.2127, 0.3544, 0.7018]], "relaxed_in": "r²SCAN+rVV10", "starting_structure": "a calculated one from the Alexandria database"}, "ground_state": {"method": "r²SCAN+rVV10", "program": "dft", "energy_above_hull_meV_per_atom": 42, "magnetic_order": "none"}, "notes_on_the_results": {"notes": ["Every transition is moved up by 0.38 eV, which makes the least direct gap 1.36 eV, as in HSE06. That is also its band gap, to within 0.02 eV.", "The transition across r²SCAN+rVV10's least direct gap, at the zone-boundary point k = (0.5, 0.5, −0.5), is allowed: its Kane energy 2|p|²/m is 1.10 eV, as a mean over polarisations.", "Some polarisation reaches 1 per μm at 1.36 eV, and at 2.53 eV all of them do, a spread of 1.18 eV. The first polarisation lies along b and the last perpendicular to the ab plane, 90° apart.", "Up to 8 eV, the mean ε₂, smoothed by 0.1 eV, has peaks of 16 at 1.7 eV, 4.4 at 3.0 eV and 9.4 at 5.8 eV.", "Light of 589 nm lies above the direct gap, so the index there is the real part of a complex one, which we haven't tested and which can change fast with the wavelength. The mean index doesn't rise from 656 nm to 486, where it is 2.87 and 2.25, so it has no Abbe number.", "The mean indices, the absorption, its onsets and the efficiency are from n and k averaged over the three principal polarisations, whose permittivities are the eigenvalues of the complex tensor. The electronic permittivity is the mean of those eigenvalues in the static limit, and so needn't be the mean index squared. At 589 nm the three polarisations have indices of 1.57, 1.59 and 2.70, and coefficients 4πk/λ of 51, 50 and 0.19 per μm. The onsets that are given for single polarisations are for linear ones, which needn't be these. Where the polarisations differ much, a real film or powder can be far from their mean, depending on its grains' size and orientation. Strong transitions at lower photon energies push at least one polarisation's ε₁ near or below zero there. Local fields and those transitions' lifetimes would move and weaken that resonance, so the values at this wavelength are only rough.", "Sunlight (AM1.5G) offers 35.0 mA/cm² above the band gap of 1.34 eV, of which a film 500 nm thick on a mirror, with no reflection at its front, absorbs 34.2. With only the radiative loss of a perfect absorber with that gap, a film's efficiency would be 32.9%.", "Spin–orbit coupling, which is left out, narrows the least direct gap by 0.10 eV, and may move the onsets by as much.", "The remaining notes are on the crystal's structure and ground state.", "Spin–orbit coupling narrows the gap in r²SCAN+rVV10 little, if at all. In our tests on such compounds of Pb, Bi or Po, that gap was typically 20 to 30% narrower than HSE06's, which may itself be too wide."]}, "run_times": {"this_property": ["HSE06 single point with band energies (12 atoms, 63 k-points, bands at 7 k-points): 43 s on 16 vCPUs (Intel Xeon).", "r²SCAN+rVV10 single point with independent-particle optics (12 atoms, 63 k-points, 113 bands, k·p interpolation between the k-points): 87 s on 4 vCPUs (Intel Xeon).", "r²SCAN+rVV10 single point with independent-particle optics (12 atoms, 63 k-points, 1 k-point for the optics, 24 empty bands): 45 s on 4 vCPUs (Intel Xeon).", "Together these used 20 vCPU-minutes."]}}